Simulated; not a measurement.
{"formula": "ReSbO2F8", "space_group": "P2_1/c", "property": "band gap", "method": {"name": "HSE06, without phonons or spin–orbit coupling, but for the values that name the coupling", "program": "dft"}, "notes": ["The change that spin–orbit coupling makes to the gap is from HSE06 made self-consistent with it.", "HSE06's band edges weren't searched for again with the coupling, so its gap with that may really be narrower.", "Coordinates of k are in the reciprocal axes of the conventional cell."], "caution": "The crystal's structure or ground state is in some doubt; see the notes after the results.", "values": {"band_gap_eV": 5.63, "gap_type": "indirect, but nearly direct", "valence_top_at": "Γ", "conduction_bottom_at": "zone-boundary point k = (0.5, 0, −0.5)", "least_direct_gap_eV": 5.64, "least_direct_gap_at": "Γ", "band_gap_with_spin_orbit_eV": 5.44, "gap_type_with_spin_orbit": "indirect", "least_direct_gap_with_spin_orbit_eV": 5.49}, "structure": {"cell": {"a": 5.381, "b": 9.828, "c": 12.243, "beta": 98.64}, "sites": [["Re", "4e", 0.3441, 0.2387, 0.2227], ["Sb", "2a", 0, 0, 0], ["Sb", "2c", 0, 0, 0.5], ["O", "4e", 0.4121, 0.1731, 0.8395], ["O", "4e", 0.4979, 0.0926, 0.2503], ["F", "4e", 0.0236, 0.1852, 0.2352], ["F", "4e", 0.0804, 0.5805, 0.6396], ["F", "4e", 0.1101, 0.0949, 0.6413], ["F", "4e", 0.2013, 0.1603, 0.0552], ["F", "4e", 0.1912, 0.6516, 0.0509], ["F", "4e", 0.2711, 0.0729, 0.4407], ["F", "4e", 0.2829, 0.5786, 0.4551], ["F", "4e", 0.4472, 0.6784, 0.861]], "relaxed_in": "r²SCAN+rVV10", "starting_structure": "a calculated one from the Materials Project"}, "ground_state": {"method": "r²SCAN+rVV10", "program": "dft", "energy_above_hull_meV_per_atom": 0, "band_gap_eV": 4.39, "band_gap_with_spin_orbit_eV": 4.2, "magnetic_order": "none"}, "notes_on_the_results": {"notes": ["The remaining notes are on the crystal's structure and ground state.", "The ground state's band edges weren't searched for again with spin–orbit coupling, so its gap with that may be too wide."], "on_the_method": {"known_error": "In our tests on 35 oxides of early transition metals to which it gave over 4 eV, HSE06's gap was always wider than the measured one, mostly an edge of absorption, by 1.0 eV on average."}}, "run_times": {"this_property": ["HSE06 single point with band energies (48 atoms, 12 k-points, bands at 7 k-points): 49 s on 32 vCPUs (Intel Xeon).", "HSE06 single point with band energies (48 atoms, 6 k-points, bands at 3 k-points): 24 s on 16 vCPUs (AMD EPYC).", "HSE06+SOC single point with band energies (48 atoms, 6 k-points, bands at 3 k-points): 4.7 min on 32 vCPUs (Intel Xeon).", "Together these used 3.0 vCPU-hours."]}}